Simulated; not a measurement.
{"formula": "Sr2GdRuO6", "space_group": "C2/m", "property": "electric field gradients and quadrupole couplings", "method": {"name": "r²SCAN", "program": "dft", "known_error": "In our tests on 74 crystals, none a known magnet or with a U, 83 quadrupole couplings lay typically 10% from the measured ones, but small ones can be far off, and in four salts with nearly degenerate d orbitals Fe's Mössbauer splittings were mostly 1.6 to 3 times too large."}, "notes": ["The gradients are for atoms at rest. Vzz is the tensor's principal value of largest size. A coupling is the size of eQVzz/h, for the isotope's tabulated quadrupole moment Q (Stone, IAEA, INDC(NDS)-0833, 2021). A site's number counts its element's sites in the structure's order.", "Spin–orbit coupling is left out, which can move the gradients at and beside Gd. In our tests it moved some heavy elements' by next to nothing, and Bi's in Bi₂Se₃ by over half.", "The gradient at Gd is less sure than the known error says: in our tests on three metals, Gd's was 0.4 to 1.6 times the measured one.", "The gradients are those of the magnetic state, whose order, uneven filling of the orbitals or slight distortion can give a site a gradient or an asymmetry that the structure's symmetry forbids. Where it makes a site's atoms differ, the largest is given. An NQR line leaves out the hyperfine field of that order, which would split it.", "The remaining notes are on the crystal's structure and ground state.", "A real form can lie above another if it is made at high pressure or temperature. DFT can also misrank two forms, as r²SCAN puts rutile above anatase, and hcp Co above bcc.", "r²SCAN can choose the wrong magnetic order, or give one to a crystal that really has none."], "caution": "The crystal's structure or ground state is in some doubt; see the notes after the results.", "values": {"sites": {"Sr": {"Vzz_1e21_V_per_m2": -4.27, "asymmetry": 0.62, "isotope": "87Sr", "quadrupole_coupling_size_MHz": 31.5, "highest_NQR_line_MHz": 5.08}, "Gd": {"Vzz_1e21_V_per_m2": -5.68, "asymmetry": 0.35, "isotope": "155Gd", "quadrupole_coupling_size_MHz": 174, "highest_NQR_line_MHz": 89.0}, "Ru": {"Vzz_1e21_V_per_m2": 0.75, "asymmetry": 0.43, "isotope": "101Ru", "quadrupole_coupling_size_MHz": 8.38, "highest_NQR_line_MHz": 2.43}, "O1": {"Vzz_1e21_V_per_m2": 5.48, "asymmetry": 0.39, "Vzz_axis": "towards a neighbouring Ru", "isotope": "17O", "quadrupole_coupling_size_MHz": 3.39, "highest_NQR_line_MHz": 0.99}, "O2": {"Vzz_1e21_V_per_m2": 5.23, "asymmetry": 0.17, "Vzz_axis": "towards a neighbouring Ru", "isotope": "17O", "quadrupole_coupling_size_MHz": 3.24, "highest_NQR_line_MHz": 0.966}}}, "structure": {"cell": {"a": 9.981, "b": 5.8, "c": 5.873, "beta": 124.83}, "sites": [["Sr", "4i", 0.2463, 0, 0.7342], ["Gd", "2a", 0, 0, 0], ["Ru", "2d", 0, 0.5, 0.5], ["O", "4i", 0.27, 0, 0.1867], ["O", "8j", 0.0468, 0.2642, 0.317]], "relaxed_in": "r²SCAN", "starting_structure": "a calculated one from the Materials Project"}, "ground_state": {"method": "r²SCAN", "program": "dft", "energy_above_hull_meV_per_atom": 6, "magnetic_order": "antiferromagnetic"}, "notes_on_the_results": {"notes": ["By Löwdin's projections, O1's p orbital along the axis of Vzz holds 1.55 electrons, and the two across it 1.70 each on average; O2's p orbital along the axis of Vzz holds 1.55 electrons, and the two across it 1.70 each on average. These counts move charge from anions to cations, so they compare only between sites with like neighbours, and to about 0.03 electron. In our tests an imbalance of under 0.2 electron followed the gradient poorly.", "The remaining notes are on the crystal's structure and ground state.", "The crystal lies 6 meV per atom above another structure of this formula, one from the Materials Project in space group P2_1/c.", "Without a U, the gap in r²SCAN of a compound with moments on an open d shell can be several times too narrow.", "The ground state leaves out spin–orbit coupling, which is strong on Ru, and can change or remove the moments, and with them the order and any gap."]}, "run_times": {"this_property": ["r²SCAN single point with electric field gradients (20 atoms, 150 k-points, spin-polarised): 92 s on 16 vCPUs (AMD EPYC).", "r²SCAN single point (20 atoms, 150 k-points, spin-polarised): 71 s on 16 vCPUs (AMD EPYC).", "Together these used 43 vCPU-minutes."]}}